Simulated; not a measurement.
{"formula": "Sc2InSe4", "space_group": "Cmcm", "property": "plasma frequency and Fermi velocity", "method": {"name": "r²SCAN", "program": "The DFT code and BoltzTraP2 26.3.1", "known_error": "In our tests on 28 metals, its plasma frequencies missed the measured ones by 13% in the median and were mostly too high, most of all in the magnets Fe and FeSn, at 1.7 and 2.6 times the measured."}, "notes": ["BoltzTraP2 interpolated the bands from 795 irreducible k-points. The sums over the Fermi surface are at 300 K, without spin–orbit coupling. The plasma frequency is Drude's, unscreened. All electrons are taken to have one mean free path λ, which isn't calculated. Correlations that make electrons heavier are left out."], "values": {"plasma_frequency_eV": 1.56, "rms_fermi_velocity_1e5_m_per_s": 2.73, "resistivity_times_mean_free_path_1e-16_ohm_m2": 61.1, "lowest_plasma_frequency_eV": 0.75, "highest_plasma_frequency_eV": 2.22, "resistivity_times_mean_free_path_along_best_axis_1e-16_ohm_m2": 30.7, "resistivity_times_mean_free_path_along_worst_axis_1e-16_ohm_m2": 179}, "structure": {"cell": {"a": 3.829, "b": 12.826, "c": 13.564}, "sites": [["Sc", "8f", 0, 0.3645, 0.0648], ["In", "4c", 0, 0.1046, 0.25], ["Se", "4a", 0, 0, 0], ["Se", "4c", 0, 0.4477, 0.25], ["Se", "8f", 0, 0.272, 0.6141]], "relaxed_in": "r²SCAN", "starting_structure": "a calculated one from the Alexandria database"}, "ground_state": {"method": "r²SCAN", "program": "dft", "energy_above_hull_meV_per_atom": 111, "magnetic_order": "none"}, "notes_on_the_results": {"notes": ["The plasma frequency is 2.22 eV along a, 1.34 along c and 0.75 along b, with a root mean square of 1.56. On their own k-mesh, these sums have 0.30 states per eV and atom at the Fermi level.", "The resistivity times λ is 30.7 × 10⁻¹⁶ Ω m² along a, 91.9 along c and 179 along b, with a harmonic mean of 61.1."]}, "run_times": {"this_property": ["r²SCAN single point with band energies, 7 runs (14 atoms, 180 k-points): from 12 s (bands at 54 k-points) to 72 s (bands at 320 k-points) on 16 vCPUs, summing to 4.1 min.", "BoltzTraP2, band interpolation and Boltzmann transport, 4 runs (14 atoms, 3 bands): from 2 s (54 irreducible k-points) to 4 s (795 irreducible k-points) on 4 vCPUs (Intel Xeon), summing to 10 s.", "Together these used 66 vCPU-minutes."]}}